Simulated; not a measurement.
{"material": "amorphous Si₆₁B₂₈Al₁₁ oxide", "nominal_atomic_percent": {"Al": 3.92, "B": 9.98, "O": 64.35, "Si": 21.75}, "how_its_cells_were_made": "The learned potential PET-MAD-S 1.6 cooled 6 melts of about 101 atoms (starting temperature 4300 to 4500 K) at 120 K/ps, with its pressure corrected to DFT's, to 45% of their starting temperature, and then to 300 K in a few ps. VASP, in r²SCAN+rVV10 without spin, then relaxed each glass's atoms and volume at 0 K. Springs kept the hot anions from pairing. So fast a quench leaves more disorder than a real glass has, and the composition may really crystallise or unmix.", "cell": "Number 6 of 6. One cell's values scatter about the glass's.", "atoms_in_the_cell": {"Al": 4, "B": 10, "O": 65, "Si": 22}, "structure": {"method": "A learned potential's quench, last relaxed in r²SCAN+rVV10 by our DFT code.", "cubic_cell_side_angstrom": 11.024, "positions_angstrom": {"Al": [[0.42, 7.58, 7.27], [0.23, 1.87, 4.14], [10.38, 7.14, 4.61], [2.66, 10.03, 7.91]], "B": [[2.53, 9.25, 3.0], [5.22, 1.31, 8.97], [4.15, 8.0, 6.64], [6.81, 5.12, 9.68], [8.5, 7.2, 7.28], [3.42, 3.56, 9.69], [10.6, 10.05, 4.15], [3.92, 10.34, 10.03], [6.22, 1.98, 2.59], [10.58, 0.33, 2.05]], "O": [[5.95, 2.93, 1.65], [10.38, 8.93, 4.79], [3.71, 7.59, 0.5], [6.14, 6.14, 10.37], [10.38, 0.02, 0.74], [0.94, 6.93, 5.65], [9.68, 2.79, 4.29], [6.27, 1.19, 9.85], [7.33, 5.96, 1.87], [0.4, 0.11, 4.77], [4.73, 9.95, 0.07], [9.62, 10.43, 7.16], [5.56, 5.66, 3.78], [6.42, 4.49, 8.55], [7.72, 3.5, 5.31], [2.4, 9.55, 4.35], [4.21, 0.39, 9.12], [2.69, 1.11, 4.07], [5.72, 7.95, 1.93], [2.46, 5.68, 10.53], [1.0, 2.69, 5.44], [4.32, 3.28, 4.21], [10.1, 4.11, 6.55], [0.22, 0.23, 9.2], [7.51, 6.8, 6.42], [4.29, 5.01, 1.34], [2.22, 3.1, 10.09], [0.57, 2.85, 8.14], [1.68, 4.79, 6.8], [2.14, 6.26, 2.08], [0.13, 4.8, 9.99], [0.91, 6.88, 8.72], [10.84, 2.37, 10.65], [3.72, 4.18, 8.52], [3.75, 9.49, 2.44], [8.84, 0.93, 9.83], [7.46, 9.73, 9.87], [8.37, 7.57, 0.07], [7.16, 7.69, 4.0], [0.9, 9.28, 7.61], [4.02, 9.16, 7.27], [4.48, 3.21, 10.52], [8.28, 0.78, 5.37], [0.44, 7.14, 0.33], [7.41, 9.38, 5.96], [1.49, 8.79, 2.26], [5.24, 1.18, 3.13], [8.09, 7.48, 8.54], [9.96, 9.03, 9.4], [5.09, 4.5, 6.29], [5.19, 7.76, 5.76], [9.77, 7.35, 6.81], [9.37, 5.66, 4.6], [2.41, 0.15, 6.58], [3.19, 7.0, 6.85], [3.37, 2.56, 1.91], [8.01, 4.92, 10.37], [10.07, 10.41, 2.94], [3.15, 5.52, 4.71], [7.49, 1.89, 3.09], [5.21, 2.22, 7.93], [2.77, 9.76, 9.65], [7.28, 0.25, 7.75], [10.76, 6.96, 2.93], [0.18, 1.45, 2.47]], "Si": [[4.52, 8.78, 1.19], [9.2, 4.24, 5.23], [0.62, 3.58, 6.72], [10.66, 10.03, 8.33], [5.14, 3.85, 7.78], [7.52, 6.2, 0.29], [6.77, 7.94, 5.55], [0.67, 3.32, 9.69], [3.2, 6.12, 0.87], [4.5, 3.42, 1.09], [8.15, 2.13, 4.52], [0.96, 6.19, 10.13], [7.48, 0.25, 9.37], [4.6, 4.78, 4.75], [2.29, 6.02, 5.96], [10.34, 0.88, 10.4], [3.84, 2.0, 3.37], [0.87, 7.3, 1.9], [8.48, 8.47, 9.76], [2.09, 10.97, 5.06], [6.38, 6.79, 2.9], [8.14, 10.69, 6.54]]}}, "density": {"method": "The volume that VASP's r²SCAN+rVV10 gave after the learned potential's quench.", "known_error": "It was 4% from the measured density (root mean square) in 45 oxide glasses and dense films.", "g_per_cm3": 2.32}, "thermal_conductivity": {"method": "Calculated by the harmonic theory of Allen and Feldman, in r²SCAN+rVV10 without spin, by our plane-wave PAW DFT code. That relaxed the cell's atoms again at its volume, to 0.003 eV/Å, and found its force constants by perturbation theory, at 500 eV and Γ. They were interpolated to 4×4×4 wavevectors, with the long-ranged forces of the Born charges. A mode's diffusivity sums its couplings to the others by the heat flux, and we gave that sum's delta function a Gaussian's standard deviation of 1.6 meV, which is four spacings of the lower half of the modes. The modes have Bose–Einstein statistics, and the structure is frozen at every temperature. Anharmonicity, the long free paths of sound waves, any electrons' heat and a film's interfaces are left out.", "known_error": "It usually reads low, and it failed its check on films. For about 55 bulk oxide glasses at room temperature, it gave a median 0.8 of the measured value, and 0.65 to 1.1 for eight in ten. About a quarter of those were measured as diffusivities, which we multiplied by our own heat capacities. For 19 oxide and nitride films the median was 0.8 too, but that range was 0.5 to 1.6, and it predicted the changes between one laboratory's films no better than assuming none. In–Zn and In–Ga–Zn oxides read 0.45 to 0.75, and no oxide of Hf or Zr could be checked. Other temperatures are nearly unchecked, and the cold values can be much lower still, as Si₃N₄'s was at 100 K.", "at_300_k_w_per_m_k": 0.83, "along_x_y_and_z_at_300_k_w_per_m_k": [0.651, 0.897, 0.942], "by_temperature_w_per_m_k": {"100 K": 0.41, "150 K": 0.568, "200 K": 0.682, "250 K": 0.766, "300 K": 0.83, "400 K": 0.919, "500 K": 0.976, "600 K": 1.01}}, "dielectric_response": {"method": "Perturbation theory in r²SCAN+rVV10 by our DFT code, on a shifted 2×2×2 mesh, with the ions' part from the harmonic modes at Γ. One soft mode can dominate that part in a cell.", "known_error": "These weren't themselves checked against measurements. In 356 oxide cells both constants were a median 2% above those of a method in VASP, whose static constant erred by about 25% against measured oxides. That one was 1.6 to 1.8 times too high for five of nine films with much La or Zr, and only 0.4 to 0.6 of the four highest measured constants, those of Nb₂O₅, SrTa₂O₆, LaLuO₃ and a bismuth borate.", "electronic_dielectric_constant": 2.27, "static_dielectric_constant": 4.65, "mean_born_charges_e": {"Al": 2.83, "B": 2.16, "O": -1.59, "Si": 3.2}}, "run_times": ["r²SCAN+rVV10 relaxation, perturbation theory with a field and Allen–Feldman sums in our DFT code (101 atoms): 413 s on 16 vCPUs (AMD EPYC)."]}